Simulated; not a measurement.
{"formula": "Cu2CdSiSe2S2", "space_group": "Fmm2", "property": "refractive index and optical absorption", "method": {"name": "r²SCAN by independent particles, moved to HSE06's gap, without excitons, local fields, phonons or spin–orbit coupling", "program": "dft", "known_error": "In our tests on 54 crystals with direct gaps over 1.2 eV, it missed the refractive index measured below the gap by 3% on average, while Abbe numbers were about a quarter too high, and absorption near the edge was often only half the measured."}, "notes": ["The onsets share the error of HSE06's gap. In our tests on 80 compounds of Cu or Ag, HSE06 missed the measured gap by 0.35 eV on average, and was usually too narrow.", "The remaining notes are on the crystal's structure and ground state.", "r²SCAN puts Cu's and Ag's filled d levels too high, so such a compound's gap is typically 0.6 to 1.1 eV too narrow, and can close."], "caution": "Some of these results are doubtful; see the notes after them.", "structure": {"cell": {"a": 7.89, "b": 7.926, "c": 10.578}, "sites": [["Cu", "8b", 0.25, 0.25, 0], ["Cd", "4a", 0, 0, 0.2286], ["Si", "4a", 0, 0, 0.7305], ["Se", "8c", 0, 0.2241, 0.8669], ["S", "8d", 0.2169, 0, 0.6061]], "relaxed_in": "r²SCAN", "starting_structure": "a calculated one from the Open Quantum Materials Database"}, "values": {"refractive_index_at_long_wavelengths": 2.61, "electronic_permittivity": 6.83, "refractive_index_at_589_nm": 2.89, "refractive_index_at_589_nm_by_polarisation": {"along a": 2.81, "along b": 2.91, "along c": 2.96}, "birefringence_at_long_wavelengths": 0.076, "birefringence_at_589_nm": 0.148, "abbe_number": null, "onset_of_direct_absorption_at_1_per_μm_eV": 1.96, "onset_above_band_gap_eV": 0.07, "onset_of_direct_absorption_at_10_per_μm_eV": 3.09, "direct_absorption_at_589_nm_per_μm": 2.4, "efficiency_of_an_ideal_solar_cell_0.5_μm_thick_by_direct_absorption_percent": 22.4}, "ground_state": {"method": "r²SCAN", "program": "dft", "energy_above_hull_meV_per_atom": 15, "magnetic_order": "none"}, "notes_on_the_results": {"notes": ["Every transition is moved up by 0.80 eV, which makes the least direct gap 1.90 eV, as in HSE06. That is also its band gap.", "The transition across r²SCAN's least direct gap, at Γ, is allowed: its Kane energy 2|p|²/m is 2.23 eV, as a mean over polarisations (3.0 along a, 3.7 along b and 0.00 along c). That is summed over the 2 transitions within about 0.03 eV of the lowest. Another strong transition lies only 0.12 eV higher, and isn't counted.", "Some polarisation reaches 1 per μm at 1.92 eV, and at 2.03 eV all of them do, a spread of 0.11 eV. By axis, it is first reached at 1.95 eV along a, 1.92 eV along b and 2.03 eV along c.", "Up to 9 eV, the mean ε₂, smoothed, has peaks of 9.0 at 4.7 eV, 8.1 at 6.4 eV and 8.2 at 7.2 eV.", "Light of 589 nm lies above the direct gap, so the index there is the real part of a complex one, which we haven't tested and which can change fast with the wavelength. The mean index rises by 0.0797 from 656 to 486 nm, for an Abbe number of 23.7, which doesn't count, since the crystal absorbs at or near those wavelengths.", "Sunlight (AM1.5G) offers 17.1 mA/cm² above the band gap of 1.90 eV, of which a film 500 nm thick on a mirror, with no reflection at its front, absorbs 15.2. With only the radiative loss of a perfect absorber with that gap, a film's efficiency would be 22.4%."]}, "run_times": {"this_property": ["HSE06 single point with band energies (8 atoms, 5×5×5 k-mesh, bands at 3 k-points): 41 s on 16 vCPUs (AMD EPYC).", "r²SCAN single point with independent-particle optics, 2 runs (8 atoms, 5×5×5 k-mesh): 17 s (1 k-point for the optics, 12 empty bands) and 2.2 min (33 empty bands) on 4 vCPUs (AMD EPYC).", "Together these used 21 vCPU-minutes."]}}